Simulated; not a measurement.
{"formula": "YAg2In", "space_group": "P6_3/mmc", "property": "optical response and colour of a metal", "method": {"name": "r²SCAN", "program": "dft", "known_error": "In our tests on 21 metals, its reflectance near 633 nm missed the measured one by 4 percentage points in the median, but by 19 to 28 in copper, TiN and AuAl₂, and in an earlier test by 38 in VN."}, "notes": ["The spectrum is that of independent particles, without local fields or spin–orbit coupling. The free electrons' damping isn't calculated, but taken as 0.1 eV. The transitions between bands are smeared by 0.1 eV, and their lifetimes, which would smooth peaks and dips, are left out.", "A reflectance is a flat surface's at normal incidence, and the colour is that of its mirror reflection in daylight. They and ε are means over polarisations. The film is free-standing and has that mean ε, and the sunlight is AM1.5G. The sphere is far smaller than the wavelength, and a value for a range is a mean over photon energy. The dip is the lowest clear local minimum from 390 to 750 nm, and its place is only rough.", "r²SCAN puts the filled d bands of Ag too high, so any transitions from them begin too low, in a true metal by some tenths of an eV.", "The lowest plasmon is taken as the first energy at which ε₁ rises through zero with an ε₂ under 2, or under 5 if that zero is sharp. The strongest peak of energy loss can lie far higher. Over 8 eV ε₁ often grazes zero, so the plasmon can be many eV wide, and another zero could have counted. Its energy hasn't been tested against measurement."], "values": {"unscreened_plasma_energy_of_free_electrons_eV": 4.54, "least_unscreened_plasma_energy_over_polarisations_eV": 3.91, "polarisation_of_plasmon_and_onset": "across c", "lowest_plasmon_eV": 11.14, "interband_onset_eV": null, "reflectance_percent": {"450 nm": 45, "550 nm": 48, "633 nm": 44, "650 nm": 43}, "permittivity_at_633_nm": {"ε1": 3.5, "ε2": 14}, "dip_in_reflectance": {"wavelength_nm": 710, "reflectance_percent": 38}, "interband_ε2": {"0.5 eV": 76, "0.75 eV": 31, "1 eV": 20, "1.25 eV": 16, "1.5 eV": 9.8, "2 eV": 14, "3 eV": 13, "5 eV": 7.0}, "colour_CIELAB": {"L*": 74, "a*": -3, "b*": 1, "C*": 3}, "sunlight_absorbed_by_an_opaque_piece_percent": 42, "daylight_through_a_10_nm_film_percent": 30, "width_of_hyperbolic_range_eV": 0.0, "absorption_of_a_small_sphere_in_water_um2_per_um3": {"400 to 700 nm": 18, "700 to 1350 nm": 9.6}, "mean_interband_ε2_from_800_to_2500_nm": 25}, "structure": {"cell": {"a": 4.753, "c": 8.966}, "sites": [["Y", "2c", "1/3", "2/3", 0.25], ["Ag", "4f", "1/3", "2/3", 0.5911], ["In", "2a", 0, 0, 0]], "relaxed_in": "r²SCAN", "starting_structure": "a calculated one from the Open Quantum Materials Database"}, "ground_state": {"method": "r²SCAN", "program": "dft", "energy_above_hull_meV_per_atom": 38, "magnetic_order": "none"}, "notes_on_the_results": {"notes": ["The free electrons' plasma energy is 4.54 eV (4.8 across c and 3.9 along c). The plasmon is given for light polarised across c, where the crystal conducts best. That polarisation's ε₁ first rises through zero at 1.68 eV, but with an ε₂ of 6.1 that is too damped to count as a plasmon. The lowest zero that is sharp, or has little loss, is the plasmon at 11.14 eV.", "Up to 8 eV, the mean ε₂ of the transitions between bands has a local peak of 15 at 2.2 eV. For light polarised across c, the ε₂ of the transitions between bands is already over 1 at 0.3 eV, the lowest energy that is looked at, so no onset is given. A clear window, in which it stays under 1 just above the plasmon, is looked for only where the plasmon lies under 5 eV.", "At 633 nm, depending on the polarisation, it reflects 43% across c and 46% along c, a contrast of 3 points.", "Between 0.5 and 5 eV, a small sphere of it in water absorbs with its most prominent peak at 1.61 eV, where its cross-section for each volume is 24 μm² per μm³ and ε is −3.1 + 5.7i for the polarisation that absorbs most. By 5 eV that cross-section has risen further, to 67. The sphere's plasmon needs ε₁ near −3.5 and a small ε₂.", "From 5.63 eV to 6.27 eV, ε₁ is negative for one polarisation and positive for another, and that is the widest of several such stretches. But to count as hyperbolic it has to be larger in size than ε₂ in both, and no such range is 0.05 eV wide. Within that stretch it comes nearest at 5.88 eV, where ε is −3.0 + 3.8i across c and 0.42 + 4.4i along c.", "The remaining notes are on the crystal's structure and ground state.", "The crystal lies 38 meV per atom above another structure of this formula, a measured one (COD 1509655) in space group Fm-3m."]}, "run_times": {"this_property": ["r²SCAN single point with independent-particle optics (8 atoms, 405 k-points, 124 bands, k·p interpolation between the k-points): 49 s on 4 vCPUs (AMD EPYC)."]}}